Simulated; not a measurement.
{"formula": "C20H25NO4", "space_group": "P1", "property": "effective masses", "method": {"name": "r²SCAN+rVV10 without spin–orbit coupling or phonons, as the bare bands' conductivity masses, averaged over each edge's carriers at 300 K", "program": "The DFT code and BoltzTraP2 26.3.1", "known_error": "We have no test on crystals of molecules or on bands as narrow as its electrons', whose masses depend strongly on the functional, and whose real carriers often hop as small polarons."}, "notes": ["A carrier's mass is the harmonic mean over directions.", "The distance to the next band is the least at one k-point, among the states within 0.1 eV of the edge.", "Values are capped at 50 mₑ. A heavier mass is only rough, and the interpolation's noise can make it far too light.", "Coordinates of k are in the reciprocal axes of the conventional cell.", "The remaining notes are on the crystal's structure and ground state.", "In a crystal of molecules, the gap in r²SCAN+rVV10 was typically 35 to 45% narrower than by G₀W₀ in our tests."], "structure": {"cell": {"a": 6.197, "b": 6.277, "c": 11.754, "alpha": 100.54, "beta": 97.39, "gamma": 92.37}, "sites": [["C", "1a", 0, 0, 0], ["C", "1a", 0.0142, 0.1243, 0.8036], ["C", "1a", 0.0283, 0.3862, 0.6881], ["C", "1a", 0.0513, 0.1873, 0.9376], ["C", "1a", 0.087, 0.5668, 0.6334], ["C", "1a", 0.1478, 0.2942, 0.7678], ["C", "1a", 0.1677, 0.8291, 0.9929], ["C", "1a", 0.2062, 0.9225, 0.5357], ["C", "1a", 0.2515, 0.3469, 0.3423], ["C", "1a", 0.3048, 0.6502, 0.6496], ["C", "1a", 0.3533, 0.3372, 0.8495], ["C", "1a", 0.3629, 0.8271, 0.6022], ["C", "1a", 0.4116, 0.3514, 0.0574], ["C", "1a", 0.4247, 0.3956, 0.2686], ["C", "1a", 0.4908, 0.6375, 0.2938], ["C", "1a", 0.6174, 0.2565, 0.2851], ["C", "1a", 0.7715, 0.8963, 0.9506], ["C", "1a", 0.8073, 0.2741, 0.6693], ["C", "1a", 0.9305, 0.6637, 0.5658], ["C", "1a", 0.9907, 0.8391, 0.517], ["H", "1a", -0.0009, 0.0721, 0.0918], ["H", "1a", 0.0688, 0.9615, 0.775], ["H", "1a", 0.1159, 0.6962, 0.0338], ["H", "1a", 0.114, 0.4476, 0.3306], ["H", "1a", 0.1824, 0.7601, 0.9019], ["H", "1a", 0.1919, 0.1763, 0.3176], ["H", "1a", 0.254, 0.0613, 0.4998], ["H", "1a", 0.3291, 0.8941, 0.0368], ["H", "1a", 0.3211, 0.381, 0.4343], ["H", "1a", 0.3512, 0.728, 0.2685], ["H", "1a", 0.4152, 0.5072, 0.87], ["H", "1a", 0.4299, 0.5724, 0.6969], ["H", "1a", 0.4835, 0.2402, 0.8172], ["H", "1a", 0.5307, 0.892, 0.6172], ["H", "1a", 0.54, 0.6904, 0.3876], ["H", "1a", 0.5626, 0.0845, 0.2617], ["H", "1a", 0.6244, 0.6744, 0.2473], ["H", "1a", 0.6889, 0.291, 0.377], ["H", "1a", 0.6506, 0.0181, 0.9509], ["H", "1a", 0.7412, 0.29, 0.2318], ["H", "1a", 0.7241, 0.779, 0.0025], ["H", "1a", 0.7661, 0.8091, 0.8604], ["H", "1a", 0.7623, 0.6004, 0.5523], ["H", "1a", 0.8676, 0.9123, 0.465], ["H", "1a", 0.9469, 0.3197, 0.9642], ["O", "1a", 0.3088, 0.3306, 0.1486], ["O", "1a", 0.596, 0.4326, 0.0619], ["O", "1a", 0.646, 0.2936, 0.6034], ["O", "1a", 0.8003, 0.1323, 0.7451], ["N", "1a", 0.2842, 0.2694, 0.9541]], "relaxed_in": "r²SCAN+rVV10", "starting_structure": "a measured one from the Crystallography Open Database"}, "values": {"electron_mass_mₑ": 5.4, "electron_masses_by_direction_mₑ": {"at 2° from b": 2.2, "along a": 11, "normal to the ab plane": "over 50"}, "electron_density_of_states_mass_mₑ": 5.8, "effective_density_of_conduction_states_at_300_K_per_cm3": 3.5e+20, "conduction_bottom_at": "zone-boundary point k = (0.5, 0, 0)", "distance_to_the_next_conduction_band_eV": 1.1, "hole_mass_mₑ": 2.1, "hole_masses_by_direction_mₑ": {"along b": 0.77, "at 2° from a": 12, "normal to the ab plane": "over 50"}, "hole_density_of_states_mass_mₑ": 3.7, "effective_density_of_valence_states_at_300_K_per_cm3": 1.8e+20, "valence_top_at": "zone-boundary point k = (0, 0, 0.5)", "distance_to_the_next_valence_band_eV": 0.14}, "ground_state": {"method": "r²SCAN+rVV10", "program": "dft", "energy_above_hull_meV_per_atom": 150, "magnetic_order": "none"}, "notes_on_the_results": {"notes": ["Electrons, whose edge lies at the zone-boundary point k = (0.5, 0, 0): 2.16 mₑ at 2° from b, 11.3 along a and 880 normal to the ab plane, with a harmonic mean of 5.43. Their density-of-states mass, with all bands and valleys, is 5.82 mₑ. At the edge's own wavevector, the next band lies 1.21 eV higher. Among the states within 0.1 eV of the edge, that vertical distance falls to about 1.10 eV.", "Holes, whose edge lies at the zone-boundary point k = (0, 0, 0.5): 0.77 mₑ along b, 11.7 at 2° from a and 99 normal to the ab plane, with a harmonic mean of 2.15. Their density-of-states mass, with all bands and valleys, is 3.73 mₑ. At the edge's own wavevector, the next band lies 0.23 eV lower. Among the states within 0.1 eV of the edge, that vertical distance falls to about 0.14 eV.", "The remaining notes are on the crystal's structure and ground state.", "Its volume ends 5% smaller than in the measured structure from which it began. The calculation leaves out thermal and zero-point expansion."]}, "run_times": {"this_property": ["r²SCAN+rVV10 single point with band energies, 5 runs (50 atoms, 24 k-points): from 18 s (bands at 71 k-points) to 67 s (bands at 320 k-points) on 16 vCPUs, summing to 4.4 min.", "BoltzTraP2, band interpolation and Boltzmann transport (50 atoms, 3 bands, 599 irreducible k-points): 6 s on 4 vCPUs (AMD EPYC).", "Together these used 70 vCPU-minutes."]}}